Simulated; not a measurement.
{"material": "amorphous SiO₂/largely crystalline HfO₂ with an oxide layer of 50% Ac and 50% Tl, at 3.6×10¹⁴ cations/cm²", "family": "thinner and thicker dipole layers between amorphous silica and largely crystalline hafnia", "design": {"dopant": "Ac", "codopant": "Tl", "share": 50, "cations": 4}, "added_cations_1e14_per_cm2": {"Ac": 1.81, "Tl": 1.81}, "method": "Learned potentials made this structure. NEP89 quenched the two films, and PET-MAD relaxed them, and then, with every mass set to 25 u, melted the middle of the stack at 5000 K, held it at 3200 K for 4.5 ps, cooled it to 1400 K in 9 ps and then to 100 K, and relaxed it. r²SCAN at 500 eV (PAW, Γ point, dipole correction) then relaxed it for up to 12 steps, towards 0.12 eV/Å. Atoms tagged 0 stayed where the potentials put them, and those tagged 2 moved as one body. The undoped stacks' and crystalline oxides' values were calculated beforehand in the DFT code, with the same PAW files. A threshold shift is the vacuum step of a blank, which is the same stack with a layer of HfO₂, less this stack's. The blank's layer has as many cations as this one. What HSE06 adds to the blank is taken from a blank with eight. No cell was tested for whether bonds still join the silica to the hafnia.", "check_against_measurements": "At this dose the method failed its check. With La, Al and Y, mean shifts from the blank were 0.165 V off, where predicting no shift gives 0.166, though the three came out in the measured order. From the stack with no layer, which wasn't the check's zero, they were 0.05 V off. The measured values were interpolated or scaled from other doses, and the other elements and quantities are unchecked at this one. No measured shift was compared for Ac. No measured shift was compared for Tl.", "limits": "There is no silicon channel, gate metal or fixed charge, and the layer was put at the interface by hand. The potentials have no explicit long-range electrostatics. PET-MAD's energies favour large dipoles more than r²SCAN's do, so it probably exaggerates differences between layers. The slab's free faces can set its gap. The melt's height is fixed by an assumed volume for each oxide, which the added thickness mostly repeats.", "note": "This is one small glass. Its step scatters from glass to glass by 0.6 to 1.2 V, depending on the layer, so only the mean of many is a prediction. A state's shares are as the DFT code divides it among the atoms, and another division would give other shares.", "zero_of_the_shifts": "The blank only adds HfO₂ to HfO₂, which should shift nothing, yet its vacuum step lies 0.21 ± 0.05 V from that of the stack with no layer, for an unknown cause. So the zero of these shifts is unsure by about that much, and those from the blank were mostly more negative than the measured ones.", "threshold_shift_of_all_cells_V": {"mean": -0.551, "standard_error": 0.073, "cells": 127, "mean_from_the_stack_with_no_layer": -0.332}, "r2SCAN": {"vacuum_step_hafnia_less_silica_eV": -1.192, "slab_gap_eV": 3.799, "highest_filled_state_shares": {"O": 0.64, "Si": 0.01, "Hf": 0.03, "Tl": 0.31, "Ac": 0.0}, "lowest_empty_state_shares": {"O": 0.51, "Si": 0.0, "Hf": 0.49, "Tl": 0.0, "Ac": 0.0}, "threshold_shift_V": -0.799, "largest_force_left_eV_per_angstrom": 0.083, "dopants": {"Ac": {"effective_coordination_number": 6.49, "oxygen_bond_angstrom": 2.597, "share_of_its_oxygens_on_Si": 0.23, "share_of_its_oxygens_on_Hf": 0.92}, "Tl": {"effective_coordination_number": 5.3, "oxygen_bond_angstrom": 2.862, "share_of_its_oxygens_on_Si": 0.83, "share_of_its_oxygens_on_Hf": 0.58}}, "Si_O_Si_bridges": 44, "oxygens_on_one_Si": 8, "O_O_bonds": 0}, "structure_from_the_learned_potentials": {"cell_angstrom": [10.5, 10.5, 28.0], "elements": "O O O Si O O O Si Si Si O O O O Si O O O O O O O O O O Si Si O O O Si Si O Si O O Si O O O Si Si Si O Si O O Si O O O O O O O O Si O Si O O Si Si O Si O Si Si O Si O O O Hf O O Hf O O Hf O O O Hf O O Hf Hf Hf O O Hf Hf O O O Hf Hf O O O O O O O Hf O Hf Hf Hf O O O O O O O Hf O O Hf O O Hf O Hf O O O Hf Hf O Hf O O O O O O O O Hf Hf O O Tl O Ac Tl Ac O O", "tags": "10011101101011011000001010011010111000100000101001110010001011000011011122122111111212222111221121222212211112121222111122112111111121211222212111111111", "positions_angstrom": [[7.082, 0.765, 11.862], [8.244, 7.063, 5.102], [1.873, 1.411, 6.921], [2.705, 5.573, 14.03], [1.081, 1.949, 13.369], [2.454, 6.316, 10.08], [1.326, 9.439, 7.19], [6.489, 5.882, 10.859], [9.895, 2.697, 9.558], [7.905, 9.722, 8.397], [8.638, 2.594, 12.955], [9.821, 8.393, 6.38], [7.466, 6.661, 11.89], [4.688, 2.426, 12.612], [4.308, 3.884, 6.31], [2.207, 0.47, 11.728], [5.816, 2.789, 9.978], [9.495, 9.501, 8.727], [7.973, 9.884, 5.186], [5.726, 4.216, 5.587], [7.394, 2.097, 5.454], [3.8, 10.243, 7.415], [9.878, 0.534, 11.932], [7.485, 3.846, 7.503], [7.275, 5.658, 9.431], [7.238, 3.66, 5.891], [0.405, 1.994, 6.67], [0.63, 2.423, 10.634], [6.18, 4.547, 11.766], [1.698, 5.361, 7.657], [7.364, 7.956, 12.88], [2.68, 9.256, 8.038], [3.828, 3.928, 10.571], [3.169, 9.925, 10.939], [8.607, 2.015, 10.244], [7.784, 0.582, 7.516], [1.443, 4.853, 6.126], [3.001, 4.612, 5.616], [1.476, 6.224, 14.926], [8.394, 4.509, 5.112], [8.338, 4.94, 8.361], [3.43, 1.327, 7.311], [1.965, 6.646, 8.596], [0.536, 7.417, 8.653], [6.245, 10.127, 11.092], [4.382, 4.26, 7.914], [9.489, 4.269, 9.336], [0.031, 8.687, 7.783], [7.431, 8.528, 7.359], [2.405, 9.76, 9.533], [6.838, 7.831, 14.429], [6.262, 8.901, 12.143], [0.649, 3.451, 6.034], [0.347, 5.81, 5.323], [6.977, 9.728, 9.701], [4.195, 2.248, 6.223], [9.213, 5.822, 5.638], [9.158, 5.789, 7.265], [5.161, 3.341, 11.402], [9.852, 1.128, 5.79], [3.016, 6.134, 12.553], [0.807, 1.328, 11.9], [8.248, 0.815, 5.963], [3.086, 7.684, 7.977], [8.273, 8.459, 5.943], [10.147, 2.132, 8.066], [3.488, 6.854, 11.209], [4.448, 3.282, 9.197], [3.798, 1.894, 8.783], [8.52, 1.497, 11.792], [4.684, 10.499, 10.849], [5.036, 6.619, 10.708], [9.383, 1.132, 20.622], [5.46, 9.968, 21.323], [4.032, 4.891, 17.673], [4.186, 2.826, 22.521], [5.659, 6.289, 21.01], [1.518, 9.848, 19.088], [9.748, 7.843, 20.093], [2.451, 4.36, 18.913], [9.527, 4.334, 15.307], [1.164, 1.188, 16.639], [3.982, 6.025, 14.965], [3.079, 7.851, 22.267], [3.412, 10.39, 17.363], [1.291, 4.502, 20.828], [5.553, 2.756, 20.98], [8.013, 1.089, 22.158], [0.622, 6.498, 20.81], [8.76, 9.775, 19.01], [6.709, 4.19, 16.953], [7.148, 0.599, 18.502], [2.839, 4.505, 22.13], [3.64, 9.806, 22.716], [9.107, 3.902, 20.311], [7.292, 7.077, 19.862], [0.221, 2.7, 21.087], [2.05, 1.177, 18.387], [6.259, 8.237, 21.812], [7.108, 6.076, 22.508], [4.045, 4.409, 20.485], [6.574, 4.474, 20.603], [4.51, 7.679, 17.42], [8.973, 9.61, 22.121], [1.385, 8.446, 21.358], [10.342, 5.704, 16.359], [8.544, 2.068, 17.799], [5.07, 3.029, 17.204], [7.973, 3.835, 18.462], [8.234, 7.71, 21.682], [5.451, 9.735, 19.193], [9.382, 2.759, 22.64], [4.238, 2.558, 15.472], [1.708, 2.835, 22.693], [1.81, 6.26, 22.571], [1.363, 0.843, 21.152], [5.994, 1.086, 16.971], [8.458, 7.844, 18.312], [2.091, 8.195, 16.816], [7.331, 8.926, 17.06], [10.471, 9.939, 20.559], [4.113, 7.879, 20.609], [3.485, 2.568, 18.429], [3.067, 6.396, 16.678], [6.397, 0.146, 22.898], [8.716, 8.932, 15.122], [7.77, 0.143, 15.006], [1.02, 2.744, 19.128], [9.058, 5.587, 18.004], [3.578, 8.83, 18.655], [3.186, 2.13, 13.901], [3.269, 8.433, 11.544], [8.145, 4.402, 22.006], [1.484, 4.994, 17.228], [6.676, 1.028, 20.594], [2.065, 6.421, 19.321], [10.472, 9.908, 15.076], [6.907, 2.841, 22.489], [9.538, 6.135, 22.018], [4.063, 1.03, 20.645], [4.264, 6.117, 22.529], [1.801, 9.932, 15.839], [2.939, 1.225, 22.291], [6.244, 2.644, 18.959], [8.866, 8.447, 13.166], [9.998, 4.776, 12.663], [3.158, 0.072, 14.54], [9.483, 1.881, 15.204], [6.607, 5.026, 14.594], [5.452, 9.724, 15.645], [9.546, 7.598, 16.504], [2.496, 4.003, 13.893]]}, "structure_after_r2SCAN": {"cell_angstrom": [10.5, 10.5, 28.0], "elements": "O O O Si O O O Si Si Si O O O O Si O O O O O O O O O O Si Si O O O Si Si O Si O O Si O O O Si Si Si O Si O O Si O O O O O O O O Si O Si O O Si Si O Si O Si Si O Si O O O Hf O O Hf O O Hf O O O Hf O O Hf Hf Hf O O Hf Hf O O O Hf Hf O O O O O O O Hf O Hf Hf Hf O O O O O O O Hf O O Hf O O Hf O Hf O O O Hf Hf O Hf O O O O O O O O Hf Hf O O Tl O Ac Tl Ac O O", "tags": "10011101101011011000001010011010111000100000101001110010001011000011011122122111111212222111221121222212211112121222111122112111111121211222212111111111", "positions_angstrom": [[7.188, 0.873, 11.875], [8.244, 7.063, 5.102], [1.873, 1.411, 6.921], [3.12, 5.667, 13.999], [1.347, 2.147, 13.275], [2.5, 6.338, 10.072], [1.326, 9.439, 7.19], [6.565, 5.991, 10.815], [9.95, 2.727, 9.553], [7.905, 9.722, 8.397], [8.788, 2.761, 12.957], [9.821, 8.393, 6.38], [7.575, 6.77, 11.81], [4.847, 2.483, 12.564], [4.308, 3.884, 6.31], [2.284, 0.478, 11.692], [5.871, 2.848, 9.936], [9.495, 9.501, 8.727], [7.973, 9.884, 5.186], [5.726, 4.216, 5.587], [7.394, 2.097, 5.454], [3.8, 10.243, 7.415], [10.02, 0.677, 12.032], [7.485, 3.846, 7.503], [7.319, 5.717, 9.39], [7.238, 3.66, 5.891], [0.405, 1.994, 6.67], [0.737, 2.472, 10.574], [6.22, 4.67, 11.721], [1.698, 5.361, 7.657], [7.656, 8.035, 12.838], [2.68, 9.256, 8.038], [3.868, 3.943, 10.561], [3.257, 9.932, 10.946], [8.702, 2.039, 10.283], [7.784, 0.582, 7.516], [1.443, 4.853, 6.126], [3.001, 4.612, 5.616], [1.968, 6.456, 14.858], [8.394, 4.509, 5.112], [8.338, 4.94, 8.361], [3.43, 1.327, 7.311], [1.965, 6.646, 8.596], [0.536, 7.417, 8.653], [6.361, 10.194, 11.146], [4.382, 4.26, 7.914], [9.51, 4.283, 9.315], [0.031, 8.687, 7.783], [7.431, 8.528, 7.359], [2.484, 9.754, 9.542], [7.277, 7.913, 14.429], [6.478, 9.012, 12.248], [0.649, 3.451, 6.034], [0.347, 5.81, 5.323], [7.028, 9.748, 9.734], [4.195, 2.248, 6.223], [9.213, 5.822, 5.638], [9.158, 5.789, 7.265], [5.247, 3.434, 11.36], [9.852, 1.128, 5.79], [3.305, 6.056, 12.457], [0.967, 1.427, 11.874], [8.248, 0.815, 5.963], [3.086, 7.684, 7.977], [8.273, 8.459, 5.943], [10.147, 2.132, 8.066], [3.6, 6.89, 11.138], [4.465, 3.278, 9.191], [3.798, 1.894, 8.783], [8.64, 1.608, 11.859], [4.782, 10.495, 10.906], [5.134, 6.742, 10.58], [10.076, 1.306, 20.489], [6.153, 10.143, 21.19], [4.686, 5.044, 17.521], [4.879, 3.0, 22.388], [6.352, 6.463, 20.878], [2.126, 10.051, 18.911], [10.43, 8.007, 19.952], [3.137, 4.518, 18.789], [10.116, 4.502, 15.205], [1.808, 1.37, 16.436], [4.477, 6.124, 14.796], [3.772, 8.026, 22.134], [4.028, 10.518, 17.221], [1.984, 4.676, 20.695], [6.246, 2.93, 20.847], [8.706, 1.263, 22.026], [1.315, 6.672, 20.677], [9.438, 9.94, 18.91], [7.361, 4.307, 16.804], [7.77, 0.675, 18.354], [3.532, 4.679, 21.997], [4.333, 9.98, 22.583], [9.787, 4.058, 20.181], [7.955, 7.259, 19.725], [0.914, 2.874, 20.954], [2.7, 1.361, 18.192], [6.952, 8.411, 21.679], [7.801, 6.251, 22.375], [4.738, 4.583, 20.352], [7.267, 4.649, 20.47], [5.133, 7.843, 17.276], [9.666, 9.784, 21.988], [2.078, 8.621, 21.225], [10.929, 5.85, 16.275], [9.179, 2.214, 17.709], [5.716, 3.149, 17.055], [8.585, 3.977, 18.358], [8.927, 7.885, 21.549], [6.115, 9.915, 19.053], [10.075, 2.933, 22.507], [4.755, 2.567, 15.399], [2.401, 3.009, 22.56], [2.503, 6.434, 22.438], [2.056, 1.017, 21.019], [6.673, 1.285, 16.809], [9.099, 8.04, 18.186], [2.676, 8.31, 16.801], [7.991, 9.232, 16.974], [11.164, 10.113, 20.426], [4.806, 8.053, 20.476], [4.143, 2.726, 18.295], [3.703, 6.546, 16.569], [7.09, 0.32, 22.765], [9.206, 9.028, 14.954], [8.268, 0.217, 14.741], [1.703, 2.915, 18.995], [9.679, 5.727, 17.925], [4.187, 8.958, 18.526], [3.483, 2.225, 13.966], [3.334, 8.438, 11.555], [8.838, 4.577, 21.873], [2.107, 5.193, 17.167], [7.369, 1.202, 20.461], [2.806, 6.618, 19.229], [10.955, 10.01, 15.016], [7.6, 3.016, 22.356], [10.231, 6.309, 21.885], [4.756, 1.204, 20.512], [4.957, 6.291, 22.396], [2.279, 10.002, 15.776], [3.632, 1.399, 22.158], [6.853, 2.813, 18.827], [9.198, 8.47, 12.991], [10.507, 4.8, 12.591], [3.537, 0.135, 14.411], [9.93, 2.002, 15.139], [7.196, 5.121, 14.451], [5.963, 9.987, 15.45], [10.073, 7.716, 16.355], [2.836, 4.1, 14.064]]}, "run_times": ["melt and quench of 2 cells with the learned potential PET-MAD, 64 runs (152 atoms): 2,760 to 8,044 s each on 4 vCPUs (AMD EPYC).", "r²SCAN relaxation, 127 runs (152 atoms): 263 to 1,882 s each on 16 vCPUs (AMD EPYC, Intel Xeon).", "HSE06 single point, 4 runs (152 atoms): 665 to 1,235 s each on 16 vCPUs (AMD EPYC, Intel Xeon)."]}